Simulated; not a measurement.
{"formula": "Pd2ZnAl6", "space_group": "C2/m", "property": "optical response and colour of a metal", "method": {"name": "r²SCAN", "program": "dft", "known_error": "In our tests on 21 metals, its reflectance near 633 nm missed the measured one by 4 percentage points in the median, but by 19 to 28 in copper, TiN and AuAl₂, and in an earlier test by 38 in VN."}, "notes": ["The spectrum is that of independent particles, without local fields or spin–orbit coupling. The free electrons' damping isn't calculated, but taken as 0.1 eV. The transitions between bands are smeared by 0.1 eV, and their lifetimes, which would smooth peaks and dips, are left out.", "A reflectance is a flat surface's at normal incidence, and the colour is that of its mirror reflection in daylight. They and ε are means over polarisations. The film is free-standing and has that mean ε, and the sunlight is AM1.5G. The sphere is far smaller than the wavelength, and a value for a range is a mean over photon energy.", "The lowest plasmon is taken as the first energy at which ε₁ rises through zero with an ε₂ under 2, or under 5 if that zero is sharp. The strongest peak of energy loss can lie far higher. Over 8 eV ε₁ often grazes zero, so the plasmon can be many eV wide, and another zero could have counted. Its energy hasn't been tested against measurement."], "values": {"unscreened_plasma_energy_of_free_electrons_eV": 5.16, "least_unscreened_plasma_energy_over_polarisations_eV": 4.77, "polarisation_of_plasmon_and_onset": "in the direction in which the crystal conducts best", "lowest_plasmon_eV": 16.44, "interband_onset_eV": null, "reflectance_percent": {"450 nm": 64, "550 nm": 73, "633 nm": 76, "650 nm": 76}, "permittivity_at_633_nm": {"ε1": -23, "ε2": 25}, "interband_ε2": {"0.5 eV": 125, "0.75 eV": 108, "1 eV": 88, "1.25 eV": 60, "1.5 eV": 40, "2 eV": 23, "3 eV": 14, "5 eV": 6.7}, "plasmonic_quality_−ε1/ε2_at_633_nm": 0.91, "colour_CIELAB": {"L*": 88, "a*": 0, "b*": 7, "C*": 7}, "sunlight_absorbed_by_an_opaque_piece_percent": 25, "daylight_through_a_10_nm_film_percent": 18, "width_of_hyperbolic_range_eV": 0.0, "absorption_of_a_small_sphere_in_water_um2_per_um3": {"400 to 700 nm": 12, "700 to 1350 nm": 2.3}, "mean_interband_ε2_from_800_to_2500_nm": 82}, "structure": {"cell": {"a": 4.763, "b": 8.252, "c": 6.887, "beta": 92.88}, "sites": [["Pd", "4i", 0.3298, 0, 0.6715], ["Zn", "2a", 0, 0, 0], ["Al", "4g", 0, 0.3341, 0], ["Al", "8j", 0.1756, 0.1633, 0.3354]], "relaxed_in": "r²SCAN", "starting_structure": "a calculated one from the Alexandria database"}, "ground_state": {"method": "r²SCAN", "program": "dft", "energy_above_hull_meV_per_atom": 100, "magnetic_order": "none"}, "notes_on_the_results": {"notes": ["The free electrons' plasma energy is 5.16 eV (5.4 at 28° from c, 5.2 along b and 4.8 at 25° from a). The plasmon is given for light polarised in the direction in which the crystal conducts best. With the transitions between bands, the lowest plasmon lies at 16.44 eV, where that polarisation's ε₁ rises through zero and ε₂, with the free electrons' part, is 0.46.", "For light polarised in the direction in which the crystal conducts best, the ε₂ of the transitions between bands is already over 1 at 0.3 eV, the lowest energy that is looked at, so no onset is given. A clear window, in which it stays under 1 just above the plasmon, is looked for only where the plasmon lies under 5 eV.", "At 633 nm, depending on the polarisation, the reflectance runs from 73 to 80%, a contrast of 6 points by the unrounded values.", "The absorption of a small sphere of it in water has no strong, clear peak between 0.5 and 5 eV, but rises to 71 μm² per μm³ by 5 eV. The sphere's plasmon needs ε₁ near −3.5 and a small ε₂.", "The remaining notes are on the crystal's structure and ground state.", "The crystal's relaxation began in space group P-1 with 9 atoms in the primitive cell, and ended within 0.03 Å of the higher symmetry of space group C2/m."]}, "run_times": {"this_property": ["r²SCAN single point with independent-particle optics (9 atoms, 486 k-points, 87 bands, k·p interpolation between the k-points): 51 s on 16 vCPUs (AMD EPYC)."]}}